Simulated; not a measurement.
{"formula": "K3NaMn2Cl9", "space_group": "P-3m1", "property": "relaxed structure and formation energy", "method": {"name": "r²SCAN+U+rVV10 (U = 1.7 eV on Mn)", "program": "dft", "known_error": "On oxides and halides with a U in our tests, it missed measured formation enthalpies by 0.03 eV per atom and volumes by 2% on average. Its competing phases and elements may have used any of our builds. Put on one zero, their energies agreed within 0.13 meV per atom in nine of ten, but about one magnetic run in fifty ended in another state."}, "notes": ["A learned potential took the relaxation's first steps, and DFT finished it. No distortion of lower symmetry was looked for, except any that an order of spins or orbitals brings, so the crystal may be unstable against one.", "The hull is built from a list of measured and predicted phases of these elements, in the same method. Most of those were relaxed by a learned potential and then loosely by DFT, which in a few left the potential's cell as it was.", "The energies of the metals with a U, and of O₂, F₂ and Cl₂, each have a shift that is fitted to measured formation enthalpies.", "The states at the Fermi level are averaged over about 0.1 eV.", "A label such as K1 counts that element's sites, in the structure's order.", "The formation energy is relative to bcc K, bcc Na, Mn's fitted energy and Cl₂'s fitted energy.", "Our list of phases has no other structure of this formula, so none was compared.", "r²SCAN+U+rVV10 can choose the wrong magnetic order, or give one to a crystal that really has none."], "caution": "Some of these results are doubtful; see the notes after them.", "structure": {"cell": {"a": 7.042, "c": 8.731}, "sites": [["K", "1a", 0, 0, 0], ["K", "2d", "1/3", "2/3", 0.3476], ["Na", "1b", 0, 0, 0.5], ["Mn", "2d", "1/3", "2/3", 0.8341], ["Cl", "3e", 0.5, 0, 0], ["Cl", "6i", 0.1713, 0.8287, 0.6815]], "relaxed_in": "r²SCAN+U+rVV10 (U = 1.7 eV on Mn)", "before_relaxation": {"source": "a calculated one from the Alexandria database", "space_group": "P-3m1", "cell": {"a": 7.137, "c": 8.886}, "sites": [["K", "1a", 0, 0, 0], ["K", "2d", "1/3", "2/3", 0.3386], ["Na", "1b", 0, 0, 0.5], ["Mn", "2d", "1/3", "2/3", 0.8347], ["Cl", "3e", 0.5, 0, 0], ["Cl", "6i", 0.1733, 0.8267, 0.6856]]}}, "values": {"formation_energy_eV_per_atom": -1.848, "energy_above_hull_meV_per_atom": 32, "band_gap_eV": 0.0, "states_at_fermi_level_per_eV_per_atom": 0.14, "unenhanced_sommerfeld_coefficient_mJ_per_K2_per_mol_of_atoms": 0.33, "density_g_per_cm3": 2.52, "volume_Å3_per_atom": 24.99, "magnetic_order": "ferromagnetic", "kind_of_order_is_decided_in_this_method": false, "net_moment_μB_per_formula_unit": 9.0, "dimensions_of_bonding": 3, "is_polar": false, "nearest_neighbours_Å": {"Mn–Cl": 2.38, "Na–Cl": 2.62, "K–Cl": 3.48}, "neighbours": {"K1": "12 Cl (6 at 3.48 and 6 at 3.52 Å) [KCl₁₂ cuboctahedron]", "K2": "12 Cl (3 at 3.52, 6 at 3.53 and 3 at 3.65 Å) [KCl₁₂ cuboctahedron]", "Na": "6 Cl at 2.62 Å [NaCl₆ octahedron]", "Mn": "6 Cl (3 at 2.38 and 3 at 2.50 Å) [MnCl₆ octahedron]", "Cl1": "2 Mn at 2.50 Å (180° apart) and 4 K (2 at 3.52 and 2 at 3.65 Å)", "Cl2": "1 Mn at 2.38 Å, 1 Na at 2.62 Å and 4 K (1 at 3.48, 1 at 3.52 and 2 at 3.53 Å)"}, "lowest_mixture_of_other_formulas": [{"formula": "KMnCl3", "space_group": "Pnma", "share_of_atoms": 0.444, "formation_energy_eV_per_atom": -1.919, "structure_is_from": "the Materials Project"}, {"formula": "K2MnCl6", "space_group": "Fm-3m", "share_of_atoms": 0.3, "formation_energy_eV_per_atom": -1.639, "structure_is_from": "the Materials Project"}, {"formula": "NaCl", "space_group": "Fm-3m", "share_of_atoms": 0.133, "formation_energy_eV_per_atom": -2.091, "structure_is_from": "the Materials Project"}, {"formula": "K4MnCl6", "space_group": "R-3c", "share_of_atoms": 0.122, "formation_energy_eV_per_atom": -2.097, "structure_is_by_analogy": true}], "energy_above_that_mixture_meV_per_atom": 32}, "notes_on_the_results": {"notes": ["Through its 6 Cl, Na shares corners with 6 Mn. Through its 6 Cl, Mn shares corners with 3 Na and 3 Mn (Mn–Cl–Mn 180°). That count leaves out K.", "The magnetic order is undecided, since the lowest states are too close to rank with confidence.", "The Mn ions lie on a symmetry axis and, by a rough count from the net moment, may have their d level partly filled, and no run started from a Jahn–Teller distortion that alternates from ion to ion. So r²SCAN+U+rVV10 could have missed a gap that needs such a distortion, or an order of the orbitals or charges.", "Occupations of the d shells' natural orbitals, out of 1 for each spin, with U = 1.7 eV on Mn: Mn, majority 1.00 × 3, 0.91 × 2 and minority 0.13 × 2, 0.04 × 3.", "The electrons with a U may settle in several states, and this is the lowest that a search found in this cell.", "Its Fermi level lies about 0.2 eV below a gap of about 3.1 eV, with 1 hole between them for every 15 atoms.", "The crystal comes out as a metal with its U, which suits insulators: a U favours moments, and an order of charges or orbitals that would open a gap can be missed."]}, "run_times": {"relaxation_and_ground_state": ["The learned potential PET-OMat, first guess at the structure, which DFT may not use (15 atoms): 9 s on 4 vCPUs (AMD EPYC).", "r²SCAN+U+rVV10 single point, 4 runs (15 atoms, spin-polarised): from 8 s (36 k-points) to 16 s (18 k-points, light settings) on 4 vCPUs, summing to 50 s.", "r²SCAN+U+rVV10 single point, 11 runs (spin-polarised, light settings): from 9 s (15 atoms, 144 k-points) to 49 s (60 atoms, 48 k-points) on 16 vCPUs (Intel Xeon), summing to 4.5 min.", "r²SCAN+U+rVV10 search for the lowest filling of the orbitals, 2 runs (15 atoms, 9 k-points, spin-polarised, light settings): 10 to 11 s each on 4 vCPUs.", "r²SCAN+U+rVV10 relaxation, 3 runs (spin-polarised): from 21 s (15 atoms, 288 k-points, 2 steps) to 39 s (30 atoms, 144 k-points, 2 steps) on 16 vCPUs (Intel Xeon), summing to 87 s.", "r²SCAN+U+rVV10 single point with band energies, 2 runs (15 atoms, 288 k-points, spin-polarised): 11 s (bands at 9 k-points) and 23 s (bands at 104 k-points) on 16 vCPUs.", "Together these used 1.8 vCPU-hours."]}}